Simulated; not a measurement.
{"material": "amorphous Si₅₃Al₄₇ oxynitride with 22% N", "nominal_atomic_percent": {"Al": 18.15, "N": 13.51, "O": 47.89, "Si": 20.46}, "how_its_cells_were_made": "The learned potential PET-MAD-S 1.6 cooled 6 melts of about 101 atoms (starting temperature 3700 to 4200 K) at 82 to 92 K/ps, with its pressure corrected to DFT's, to 45% of their starting temperature, and then to 300 K in a few ps. VASP, in r²SCAN+rVV10 without spin, then relaxed each glass's atoms and volume at 0 K. Springs kept the hot anions from pairing. So fast a quench leaves more disorder than a real glass has, and the composition may really crystallise or unmix.", "cell": "Number 4 of 6. One cell's values scatter about the glass's.", "atoms_in_the_cell": {"Al": 18, "N": 14, "O": 48, "Si": 21}, "structure": {"method": "A learned potential's quench, last relaxed in r²SCAN+rVV10 by our DFT code.", "cubic_cell_side_angstrom": 10.569, "positions_angstrom": {"Al": [[0.31, 0.61, 0.06], [4.93, 5.23, 0.87], [3.27, 6.26, 2.77], [3.17, 9.29, 4.11], [1.4, 3.81, 4.52], [2.04, 6.45, 0.18], [5.51, 0.46, 0.12], [0.82, 8.77, 9.0], [6.09, 3.19, 10.06], [10.28, 8.31, 1.24], [8.32, 4.99, 3.17], [10.37, 1.34, 4.62], [10.12, 0.38, 7.42], [1.7, 1.9, 2.07], [2.37, 0.81, 5.9], [8.09, 5.77, 0.6], [5.56, 4.33, 3.96], [3.31, 7.18, 8.04]], "N": [[0.87, 7.32, 5.33], [4.08, 0.28, 4.63], [3.62, 1.37, 7.14], [3.6, 7.44, 4.36], [7.13, 3.69, 3.19], [2.08, 8.48, 7.76], [4.2, 9.62, 0.38], [0.88, 4.95, 0.07], [1.38, 8.35, 0.22], [4.64, 3.02, 4.8], [4.87, 7.56, 9.01], [3.8, 6.75, 0.89], [6.0, 1.2, 3.41], [7.86, 9.26, 2.63]], "O": [[5.55, 7.85, 6.41], [7.51, 8.14, 8.42], [8.9, 7.56, 0.37], [2.07, 3.23, 9.03], [10.13, 7.63, 8.71], [2.32, 2.64, 5.43], [10.06, 3.13, 4.58], [1.58, 6.14, 2.05], [7.62, 6.41, 2.36], [5.84, 5.7, 4.97], [5.53, 9.9, 8.03], [7.32, 3.22, 8.89], [8.78, 8.12, 4.91], [4.02, 3.99, 7.43], [6.03, 2.13, 0.98], [9.49, 4.93, 1.8], [1.97, 9.68, 5.38], [0.73, 4.68, 6.01], [8.78, 1.43, 7.6], [8.66, 4.0, 6.73], [1.18, 3.65, 2.64], [0.5, 2.32, 0.43], [2.44, 5.24, 4.22], [10.27, 9.34, 6.78], [6.58, 4.75, 0.51], [9.34, 5.62, 4.55], [7.12, 10.35, 0.25], [10.24, 7.64, 2.85], [4.56, 4.99, 2.58], [4.43, 4.08, 10.06], [3.2, 6.24, 6.6], [8.32, 1.41, 1.99], [2.54, 9.12, 2.54], [1.86, 0.4, 0.86], [5.9, 7.91, 3.62], [6.81, 9.78, 5.14], [9.08, 0.25, 4.51], [1.01, 1.13, 3.43], [0.59, 1.14, 6.23], [0.27, 10.54, 9.03], [6.1, 1.26, 6.44], [9.77, 10.1, 0.97], [8.3, 5.78, 9.43], [10.0, 3.32, 8.86], [3.43, 2.03, 2.38], [6.2, 7.8, 0.89], [2.75, 5.81, 9.09], [5.35, 1.53, 9.24]], "Si": [[3.3, 4.27, 8.85], [10.03, 7.25, 4.38], [4.76, 7.99, 0.1], [8.63, 2.97, 8.04], [6.94, 2.21, 2.44], [1.1, 8.67, 6.39], [8.18, 10.44, 1.44], [5.12, 0.87, 7.72], [8.68, 7.31, 9.23], [8.19, 9.53, 4.33], [2.4, 6.49, 5.27], [3.78, 2.87, 6.25], [9.79, 4.34, 5.67], [6.89, 7.88, 2.36], [2.59, 9.49, 0.99], [5.85, 0.49, 5.0], [5.26, 7.18, 4.96], [0.68, 3.51, 9.82], [4.34, 1.73, 3.66], [5.95, 8.34, 7.95], [0.58, 4.86, 1.7]]}}, "density": {"method": "The volume that VASP's r²SCAN+rVV10 gave after the learned potential's quench.", "known_error": "It was 4% from the measured density (root mean square) in 45 oxide glasses and dense films.", "g_per_cm3": 2.87}, "thermal_conductivity": {"method": "Calculated by the harmonic theory of Allen and Feldman, in r²SCAN+rVV10 without spin, by our plane-wave PAW DFT code. That relaxed the cell's atoms again at its volume, to 0.003 eV/Å, and found its force constants by perturbation theory, at 500 eV and Γ. They were interpolated to 4×4×4 wavevectors, with the long-ranged forces of the Born charges. A mode's diffusivity sums its couplings to the others by the heat flux, and we gave that sum's delta function a Gaussian's standard deviation of 1.6 meV, which is four spacings of the lower half of the modes. The modes have Bose–Einstein statistics, and the structure is frozen at every temperature. Anharmonicity, the long free paths of sound waves, any electrons' heat and a film's interfaces are left out.", "known_error": "It usually reads low, and it failed its check on films. For about 55 bulk oxide glasses at room temperature, it gave a median 0.8 of the measured value, and 0.65 to 1.1 for eight in ten. About a quarter of those were measured as diffusivities, which we multiplied by our own heat capacities. For 19 oxide and nitride films the median was 0.8 too, but that range was 0.5 to 1.6, and it predicted the changes between one laboratory's films no better than assuming none. In–Zn and In–Ga–Zn oxides read 0.45 to 0.75, and no oxide of Hf or Zr could be checked. Other temperatures are nearly unchecked, and the cold values can be much lower still, as Si₃N₄'s was at 100 K.", "cautions": ["Some of these results are doubtful; see the notes after them."], "at_300_k_w_per_m_k": 1.22, "along_x_y_and_z_at_300_k_w_per_m_k": [1.19, 1.21, 1.26], "by_temperature_w_per_m_k": {"100 K": 0.497, "150 K": 0.765, "200 K": 0.964, "250 K": 1.11, "300 K": 1.22, "400 K": 1.36, "500 K": 1.45, "600 K": 1.5}, "notes_on_the_results": {"cautions": ["In this cell, halving or doubling the Gaussian changes the value at 100 K by 13%."]}}, "dielectric_response": {"method": "Perturbation theory in r²SCAN+rVV10 by our DFT code, on a shifted 2×2×2 mesh, with the ions' part from the harmonic modes at Γ. One soft mode can dominate that part in a cell.", "known_error": "These weren't themselves checked against measurements. In 356 oxide cells both constants were a median 2% above those of a method in VASP, whose static constant erred by about 25% against measured oxides. That one was 1.6 to 1.8 times too high for five of nine films with much La or Zr, and only 0.4 to 0.6 of the four highest measured constants, those of Nb₂O₅, SrTa₂O₆, LaLuO₃ and a bismuth borate.", "electronic_dielectric_constant": 2.87, "static_dielectric_constant": 6.62, "mean_born_charges_e": {"Al": 2.77, "N": -2.11, "O": -1.82, "Si": 3.19}}, "run_times": ["r²SCAN+rVV10 relaxation, perturbation theory with a field and Allen–Feldman sums in our DFT code (101 atoms): 357 s on 16 vCPUs (AMD EPYC)."]}